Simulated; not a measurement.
{"material": "amorphous Sn₆₅Ge₂₂Zn₁₃ oxide", "nominal_atomic_percent": {"Ge": 7.67, "O": 65.16, "Sn": 22.65, "Zn": 4.53}, "how_its_cells_were_made": "The learned potential PET-MAD-S 1.6 cooled 6 melts of about 101 atoms (starting temperature 3300 to 3600 K) at 73 to 80 K/ps, with its pressure corrected to DFT's, to 45% of their starting temperature, and then to 300 K in a few ps. VASP, in r²SCAN+rVV10 without spin, then relaxed each glass's atoms and volume at 0 K. Springs kept the hot anions from pairing. So fast a quench leaves more disorder than a real glass has, and the composition may really crystallise or unmix.", "cell": "Number 6 of 6. One cell's values scatter about the glass's.", "atoms_in_the_cell": {"Ge": 8, "O": 66, "Sn": 23, "Zn": 4}, "structure": {"method": "A learned potential's quench, last relaxed in r²SCAN+rVV10 by our DFT code.", "cubic_cell_side_angstrom": 10.891, "positions_angstrom": {"Ge": [[0.86, 2.69, 8.98], [8.24, 6.67, 6.42], [0.99, 3.23, 3.11], [10.16, 4.03, 6.8], [8.08, 0.4, 1.35], [10.83, 4.68, 0.21], [6.6, 4.36, 5.16], [7.22, 0.59, 7.4]], "O": [[9.58, 7.03, 5.14], [4.74, 8.9, 7.65], [2.45, 6.51, 0.21], [10.49, 6.14, 10.34], [1.86, 2.98, 7.53], [9.52, 3.52, 0.51], [8.26, 1.54, 2.72], [0.47, 9.06, 5.66], [10.1, 0.02, 4.13], [1.79, 7.42, 7.44], [1.53, 10.72, 0.5], [7.47, 4.28, 9.64], [5.61, 0.73, 6.73], [0.18, 10.42, 8.18], [2.02, 10.74, 3.45], [1.63, 6.95, 4.19], [8.95, 9.33, 10.04], [2.24, 1.68, 9.56], [4.09, 9.56, 0.6], [1.34, 4.05, 10.15], [8.29, 0.21, 6.01], [3.99, 6.02, 2.34], [7.94, 6.97, 10.49], [10.28, 3.74, 8.55], [2.8, 9.29, 9.23], [0.4, 8.61, 10.44], [4.05, 8.59, 3.22], [0.59, 4.84, 1.83], [8.72, 8.28, 7.16], [1.49, 2.38, 4.63], [8.76, 5.03, 6.84], [7.72, 1.24, 10.77], [6.01, 4.06, 6.72], [3.42, 3.59, 0.82], [6.94, 6.64, 7.78], [7.19, 6.08, 5.02], [7.82, 8.82, 4.39], [2.99, 8.91, 5.74], [3.84, 2.59, 5.92], [3.59, 5.65, 5.7], [5.23, 5.39, 0.03], [6.91, 10.15, 8.49], [7.81, 2.07, 7.99], [5.87, 8.33, 10.03], [6.65, 3.31, 1.56], [1.18, 2.07, 1.8], [2.24, 4.44, 3.56], [1.62, 8.17, 2.01], [4.34, 3.61, 8.91], [9.64, 8.1, 2.2], [9.79, 10.8, 1.15], [4.23, 1.21, 1.83], [0.63, 4.92, 6.1], [10.45, 1.63, 9.72], [4.64, 0.9, 9.42], [10.14, 3.15, 3.45], [8.72, 5.5, 2.4], [6.46, 7.16, 2.49], [4.75, 0.1, 4.27], [7.76, 3.26, 4.47], [4.29, 6.12, 8.6], [2.97, 0.21, 6.86], [6.79, 10.18, 1.75], [5.27, 7.8, 5.57], [5.43, 4.68, 3.85], [10.03, 2.42, 6.23]], "Sn": [[4.78, 9.85, 9.47], [4.77, 9.93, 5.93], [8.34, 7.17, 3.37], [5.03, 6.85, 3.86], [9.15, 1.67, 4.65], [3.36, 4.99, 10.12], [9.39, 9.43, 5.4], [3.72, 1.88, 7.87], [7.57, 8.29, 8.94], [4.88, 10.29, 2.35], [2.04, 8.87, 3.94], [9.64, 7.72, 0.3], [10.65, 10.53, 10.13], [3.76, 7.17, 6.96], [6.01, 4.89, 8.54], [2.76, 1.53, 0.6], [8.42, 3.6, 2.35], [2.27, 8.7, 0.2], [5.04, 4.3, 1.78], [2.42, 3.98, 5.65], [8.58, 2.68, 9.7], [2.0, 6.17, 2.34], [1.7, 9.5, 7.41]], "Zn": [[2.96, 1.1, 4.75], [6.23, 7.04, 0.56], [0.59, 6.89, 5.87], [0.37, 0.23, 2.42]]}}, "density": {"method": "The volume that VASP's r²SCAN+rVV10 gave after the learned potential's quench.", "known_error": "It was 4% from the measured density (root mean square) in 45 oxide glasses and dense films.", "g_per_cm3": 5.95}, "thermal_conductivity": {"method": "Calculated by the harmonic theory of Allen and Feldman, in r²SCAN+rVV10 without spin, by our plane-wave PAW DFT code. That relaxed the cell's atoms again at its volume, to 0.003 eV/Å, and found its force constants by perturbation theory, at 500 eV and Γ. They were interpolated to 4×4×4 wavevectors, with the long-ranged forces of the Born charges. A mode's diffusivity sums its couplings to the others by the heat flux, and we gave that sum's delta function a Gaussian's standard deviation of 1.1 meV, which is four spacings of the lower half of the modes. The modes have Bose–Einstein statistics, and the structure is frozen at every temperature. Anharmonicity, the long free paths of sound waves, any electrons' heat and a film's interfaces are left out.", "known_error": "It usually reads low, and it failed its check on films. For about 55 bulk oxide glasses at room temperature, it gave a median 0.8 of the measured value, and 0.65 to 1.1 for eight in ten. About a quarter of those were measured as diffusivities, which we multiplied by our own heat capacities. For 19 oxide and nitride films the median was 0.8 too, but that range was 0.5 to 1.6, and it predicted the changes between one laboratory's films no better than assuming none. In–Zn and In–Ga–Zn oxides read 0.45 to 0.75, and no oxide of Hf or Zr could be checked. Other temperatures are nearly unchecked, and the cold values can be much lower still, as Si₃N₄'s was at 100 K.", "at_300_k_w_per_m_k": 0.734, "along_x_y_and_z_at_300_k_w_per_m_k": [0.679, 0.751, 0.772], "by_temperature_w_per_m_k": {"100 K": 0.407, "150 K": 0.539, "200 K": 0.628, "250 K": 0.69, "300 K": 0.734, "400 K": 0.788, "500 K": 0.818, "600 K": 0.836}}, "dielectric_response": {"method": "Perturbation theory in r²SCAN+rVV10 by our DFT code, on a shifted 2×2×2 mesh, with the ions' part from the harmonic modes at Γ. One soft mode can dominate that part in a cell.", "known_error": "These weren't themselves checked against measurements. In 356 oxide cells both constants were a median 2% above those of a method in VASP, whose static constant erred by about 25% against measured oxides. That one was 1.6 to 1.8 times too high for five of nine films with much La or Zr, and only 0.4 to 0.6 of the four highest measured constants, those of Nb₂O₅, SrTa₂O₆, LaLuO₃ and a bismuth borate.", "electronic_dielectric_constant": 4.02, "static_dielectric_constant": 12.9, "mean_born_charges_e": {"Ge": 3.61, "O": -1.99, "Sn": 4.08, "Zn": 2.25}}, "run_times": ["r²SCAN+rVV10 relaxation, perturbation theory with a field and Allen–Feldman sums in our DFT code (101 atoms): 738 s on 16 vCPUs (AMD EPYC)."]}